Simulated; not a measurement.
{"formula": "PdSeF6", "space_group": "R-3", "property": "Bader charges", "method": {"name": "r²SCAN, with Bader's analysis of the density", "program": "our DFT code", "known_error": "In our tests on over 100 crystals, our DFT code's and VASP's mean charges of an element differed by 0.01 e in the median, and by about 0.3 e at most, in perchlorates, where our DFT code's match a calculation with all the electrons."}, "notes": ["A Bader charge is not an oxidation state: in a salt it's usually smaller, and in an alloy it also counts how the atoms share the space.", "Our own script averages the atoms' charges, and gives any maximum of the density on a bond between two like atoms of a non-metal or metalloid to those atoms.", "The remaining notes are on the crystal's structure and ground state.", "r²SCAN can choose the wrong magnetic order, or give one to a crystal that really has none."], "caution": "The crystal's structure or ground state is in some doubt; see the notes after the results.", "structure": {"cell": {"a": 5.18, "c": 14.426}, "sites": [["Pd", "3a", 0, 0, 0], ["Se", "3b", 0, 0, 0.5], ["F", "18f", 0.0135, 0.3106, 0.5782]], "relaxed_in": "r²SCAN", "starting_structure": "a calculated one from the Alexandria database"}, "values": {"mean_charges_e": {"Pd": 1.38, "Se": 2.39, "F": -0.63}, "mean_basin_volumes_Å3": {"Pd": 15.0, "Se": 9.4, "F": 14.5}}, "ground_state": {"method": "r²SCAN", "program": "our DFT code", "energy_above_hull_meV_per_atom": 121, "magnetic_order": "antiferromagnetic"}, "notes_on_the_results": {"notes": ["The remaining notes are on the crystal's structure and ground state.", "In its magnetic order, a distortion strains the crystal by up to 0.3%, which is averaged out in the structure that is given.", "Without a U, the gap in r²SCAN of a compound with moments on an open d shell can be several times too narrow."]}, "run_times": {"this_property": ["Our DFT code, r²SCAN single point with Bader charges (16 atoms, 196 k-points, spin-polarised): 37 s on 16 vCPUs (AMD EPYC)."]}}